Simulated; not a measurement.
{"formula": "Li4ZnNpO6", "space_group": "C2", "property": "refractive index and optical absorption", "method": {"name": "r²SCAN by independent particles, moved to HSE06's gap, without excitons, local fields, phonons or spin–orbit coupling", "program": "dft", "known_error": "We have no test on magnets, and in our tests on 54 other crystals with direct gaps over 1.2 eV, it missed the refractive index measured below the gap by 3% on average."}, "notes": ["In a magnet one shift for all transitions is crude, and those within an ion's own shell, which colour many such crystals, are missing. With Np, spin–orbit coupling could lower the edge by anything from almost nothing to about 1.2 eV, and no value from this spectrum is corrected for that. If p, d or f levels of Np form a band edge, spin–orbit coupling mixes them, which can brighten a weak or forbidden transition, though not one that parity forbids, and can shrink the spread between polarisations. r²SCAN misplaces the f levels of Np, so the transitions from or to them are unreliable.", "Spin–orbit coupling, which is left out, splits a partly filled f shell, and may change the gap and this spectrum markedly.", "The onsets share the error of HSE06's gap. We have no test on such magnets, and in our tests on four magnetic dioxides of actinides HSE06 missed the measured gap by 0.3 eV on average.", "Coordinates of k are in the reciprocal axes of the conventional cell.", "The remaining notes are on the crystal's structure and ground state.", "A partly filled 5f shell has several states in r²SCAN, and a calculation can end in one that is up to 0.1 eV per atom above the lowest, with another gap and another ranking of the magnetic orders.", "The ground state's moments on neptunium are the spins alone, without the orbital moments that spin–orbit coupling brings. The real moments on neptunium, and their order, may be quite different, or they may vanish.", "r²SCAN puts the filled 5f levels of neptunium too high and the empty ones too low, so the real gap may be much wider than r²SCAN's, as it was by 1.5 to 2 eV in our tests of three dioxides.", "With spin–orbit coupling a gap in r²SCAN is usually too narrow, so it needn't be nearer the real one than the gap without.", "r²SCAN can choose the wrong magnetic order, or give one to a crystal that really has none."], "caution": "Some of these results are doubtful; see the notes after them.", "structure": {"cell": {"a": 5.222, "b": 9.153, "c": 5.192, "beta": 108.57}, "sites": [["Li", "2a", 0, 0, 0], ["Li", "2a", 0, 0.309, 0], ["Li", "2a", 0, 0.6806, 0], ["Li", "2b", 0, 0.1633, 0.5], ["Zn", "2b", 0, 0.8278, 0.5], ["Np", "2b", 0, 0.4963, 0.5], ["O", "4c", 0.2456, 0.495, 0.2658], ["O", "4c", 0.2379, 0.6593, 0.7429], ["O", "4c", 0.2441, 0.3361, 0.7427]], "relaxed_in": "r²SCAN", "starting_structure": "a calculated one from the Open Quantum Materials Database"}, "values": {"refractive_index_at_long_wavelengths": 1.99, "electronic_permittivity": 3.96, "refractive_index_at_589_nm": 2.04, "refractive_index_at_589_nm_by_polarisation": {"nearly perpendicular to the ab plane": 1.99, "along b": 2.05, "at 8° from a": 2.07}, "birefringence_at_long_wavelengths": 0.07, "birefringence_at_589_nm": 0.077, "abbe_number": 29, "onset_of_direct_absorption_at_1_per_μm_eV": 4.19, "onset_above_band_gap_eV": 0.3, "onset_of_direct_absorption_at_10_per_μm_eV": 4.67, "direct_absorption_at_589_nm_per_μm": 0, "efficiency_of_an_ideal_solar_cell_0.5_μm_thick_by_direct_absorption_percent": 0.0}, "ground_state": {"method": "r²SCAN", "program": "dft", "energy_above_hull_meV_per_atom": 41, "magnetic_order": "ferromagnetic", "kind_of_order_is_decided_in_this_method": false}, "notes_on_the_results": {"notes": ["Every transition is moved up by 1.83 eV, which makes the least direct gap 4.00 eV, as in HSE06. The band gap in HSE06 is 3.89 eV, and without a phonon or the flip of a spin nothing is absorbed between the two.", "The transition across r²SCAN's least direct gap, at the zone-boundary point k = (0, 0, 0.5), is forbidden or nearly so: its Kane energy 2|p|²/m is under 0.01 eV. The first transition at that point whose mean Kane energy is 1 eV or more lies 2.89 eV higher.", "Some polarisation reaches 1 per μm at 4.11 eV, but from 4.30 to 4.54 eV none does, and only at 4.63 eV do they all. The first polarisation lies along b and the last at 9° from c, 90° apart. In between, the strongest absorption falls back to 0.00 per μm, at 4.44 eV.", "Up to 11 eV, the mean ε₂, smoothed by 0.1 eV, has peaks of 2.9 at 5.0 eV, 4.6 at 8.0 eV and 3.0 at 9.5 eV.", "A weaker band lies below the main absorption, and the onset at 1 per μm may be either's.", "The remaining notes are on the crystal's structure and ground state.", "The magnetic order is undecided, since the lowest states are too close to rank with confidence."]}, "run_times": {"this_property": ["HSE06 single point with band energies, 3 runs (12 atoms, 4×4×4 k-mesh, spin-polarised): from 86 s (bands at 1 k-point) to 2.0 min (bands at 2 k-points) on 16 vCPUs (Intel Xeon), summing to 5.4 min.", "PBEsol+U single point, 2 runs (12 atoms, 3×3×3 k-mesh, spin-polarised): 12 s each on 4 vCPUs (Intel Xeon).", "PBEsol+U search for the lowest filling of the orbitals (12 atoms, 3×3×3 k-mesh, spin-polarised, light settings): 94 s on 4 vCPUs (Intel Xeon).", "r²SCAN single point with independent-particle optics, 2 runs (12 atoms, 288 k-points, spin-polarised): 59 s (1 k-point for the optics, 29 empty bands) and 3.5 min (42 empty bands, k·p interpolation between the k-points) on 16 vCPUs (Intel Xeon).", "Together these used 2.8 vCPU-hours."]}}